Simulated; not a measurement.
{"formula": "La4FeCl5", "space_group": "C2/m", "property": "orbital make-up of the electronic states", "method": {"name": "r²SCAN+rVV10, with Löwdin's projections of the states", "program": "our DFT code", "known_error": "In our tests on 61 crystals, our DFT code and VASP agreed within 0.05 eV on a centre and 1 point on a share nine times in ten, but another choice of orbitals often changes a share by 10 to 60% of itself, and typically moves a centre by 0.1 eV, or by 0.3 for an early metal's d and 0.7 for a metal's p."}, "notes": ["Our DFT code projects the states on free atoms' orbitals, made orthogonal by Löwdin's method, and our own script averages over energy, so counts and shares are approximate.", "A shell's centre is the mean energy of the middle 80% of its filled states, over all its element's atoms, and its marks are the means around their 10% and 90% points. Its count includes its share of the bonds, so a formally empty shell has one too.", "Energies are from the Fermi level, and states are counted down to −12 eV, or −17 for La 5d and Cl 3p. A shell may have gaps between its marks, so its centre is a mean and needn't be a level. Weight in a distant band can pull a mark far out, and the centre too.", "Densities of states are of both spins, and are converged to about 5%, except beside narrow peaks and in dips. Those at the Fermi level are averaged over about 0.1 eV, so beside a steep edge they take in its tail.", "The rest of the states lies in shells that aren't named, such as most elements' outer s, or in no orbital, as between the atoms. Most metals' empty p shells aren't projected on, so their neighbours' counts and shares take in part of that weight.", "The d shell of La is wide enough to take in part of the neighbours' states, so its weight in the filled states and at the Fermi level can be too high.", "The f shell of La is empty in the free atom, so its count is mixed in from other states, and its weight in the filled states and at the Fermi level depends much on the projection.", "The remaining notes are on the crystal's structure and ground state.", "Without a U, r²SCAN+rVV10 can turn an insulating oxide or halide with moments into a metal.", "r²SCAN+rVV10 can give a metal moments that are too large, or that the real one lacks, and can choose the wrong order.", "r²SCAN puts the magnetic metals Cr, Fe and Co too low in energy beside many of their compounds, so this crystal's energy above the hull may be too high."], "caution": "The crystal's structure or ground state is in some doubt; see the notes after the results.", "values": {"filled_shells": {"La 5d": {"electrons_per_atom": 1.9, "centre_eV": -2.61, "lower_mark_eV": -7.0, "upper_mark_eV": -0.6}, "La 4f": {"electrons_per_atom": 0.2, "centre_eV": -2.39, "lower_mark_eV": -6.4, "upper_mark_eV": -0.7}, "Fe 3d": {"electrons_per_atom": 6.8, "centre_eV": -1.74, "lower_mark_eV": -2.4, "upper_mark_eV": -1.0}, "Cl 3p": {"electrons_per_atom": 5.3, "centre_eV": -6.3, "lower_mark_eV": -7.3, "upper_mark_eV": -5.0}}, "states_at_the_fermi_level_per_eV_per_atom": 0.13, "mean_states_per_eV_per_atom_in_ranges_from_the_fermi_level": {"−1.5 to 0 eV": 0.5, "−0.3 to 0 eV": 0.15, "0 to 0.3 eV": 0.13, "0 to 1.5 eV": 2.32}, "shares_at_the_fermi_level_percent": {"La 5d": 71, "La 4f": 12, "Fe 3d": 7, "Cl 3p": 2, "the rest": 8}, "states_at_the_fermi_level_per_eV_per_atom_of_its_element": {"La 5d": 0.23, "La 4f": 0.04, "Fe 3d": 0.093, "Cl 3p": 0.005}}, "structure": {"cell": {"a": 17.123, "b": 4.165, "c": 8.933, "beta": 125.78}, "sites": [["La", "4i", 0.159, 0, 0.083], ["La", "4i", 0.4345, 0, 0.6739], ["Fe", "2a", 0, 0, 0], ["Cl", "2c", 0, 0, 0.5], ["Cl", "4i", 0.2401, 0, 0.63], ["Cl", "4i", 0.3579, 0, 0.1604]], "relaxed_in": "r²SCAN+rVV10", "starting_structure": "a calculated one from the Alexandria database"}, "ground_state": {"method": "r²SCAN+rVV10", "program": "our DFT code", "energy_above_hull_meV_per_atom": 48, "magnetic_order": "ferromagnetic", "kind_of_order_is_decided_in_this_method": false}, "notes_on_the_results": {"notes": ["Within 1.5 eV of the Fermi level the density of states, per eV and atom and averaged over about 0.1 eV, is highest (7.16) at +1.20 eV. It stays above half of that from +0.98 to +1.38 eV. Within 1.5 eV of the Fermi level it is lowest (0.078) at −0.45 eV.", "The remaining notes are on the crystal's structure and ground state.", "The crystal's relaxation moved far from the starting structure.", "The magnetic order is undecided, since the lowest states are too close to rank with confidence."]}, "run_times": {"this_property": ["Our DFT code, r²SCAN+rVV10 single point with density of states (10 atoms, 9×9×9 k-mesh, 17×17×17 k-mesh for the density of states, spin-polarised): 8.9 min on 16 vCPUs (Intel Xeon)."]}}